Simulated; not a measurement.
{"formula": "Ag3Sn", "space_group": "Imm2", "property": "Mössbauer parameters", "of": {"nucleus": "119Sn"}, "method": {"name": "r²SCAN", "program": "dft", "known_error": "In our tests its isomer shifts missed 27 measured ones by 0.12 mm/s on average, and its splittings were typically a quarter off, and too large for tin(II)."}, "notes": ["The parameters are for atoms at rest. Velocities are for the γ ray of 23.87 keV. The splitting has the sign of eQVzz, for the excited level's tabulated quadrupole moment Q of −132 mb (Stone, IAEA, INDC(NDS)-0833, 2021).", "The isomer shift is against CaSnO₃ or SnO₂, from the density at the nucleus by a straight line that is fitted to the measured shifts of 27 sites. How well it ranks similar crystals hasn't been tested.", "Spin–orbit coupling is left out, which can move the gradients at and beside Sn. In our tests it moved some heavy elements' by next to nothing, and Bi's in Bi₂Se₃ by over half.", "Where the asymmetry is near 1, the signs and Vzz's axis say little.", "The remaining notes are on the crystal's structure and ground state.", "r²SCAN puts grey tin, the reference for Sn, about 0.1 eV per atom too far below white tin, the metal (against the real difference in Mehl et al., arXiv:2010.07168). So a metal's formation energy can be about 0.1 eV too high for each Sn atom, as our fit to measured intermetallics also finds, with a wide scatter. That changes its energy above the hull only where elemental Sn is a competing phase."], "caution": "The crystal's structure or ground state is in some doubt; see the notes after the results.", "values": {"sites": {"Sn": {"isomer_shift_mm_per_s": 2.2, "quadrupole_splitting_mm_per_s": -0.58, "Vzz_1e21_V_per_m2": 6.11, "asymmetry": 0.94, "Vzz_axis": "along a (towards a neighbouring Sn)"}}}, "structure": {"cell": {"a": 3.149, "b": 9.442, "c": 5.113}, "sites": [["Ag", "2a", 0, 0, 0], ["Ag", "4d", 0, 0.2545, 0.3347], ["Sn", "2b", 0, 0.5, 0.9918]], "relaxed_in": "r²SCAN", "starting_structure": "a calculated one from the Alexandria database"}, "ground_state": {"method": "r²SCAN", "program": "dft", "energy_above_hull_meV_per_atom": 61, "magnetic_order": "none"}, "notes_on_the_results": {"notes": ["By Löwdin's projections, Sn's valence shell holds 1.62 s and 3.11 p electrons, of which the p orbital along the axis of Vzz holds 0.88 electrons, and the two across it 1.11 each on average. These counts move charge from anions to cations, so they compare only between sites with like neighbours, and to about 0.03 electron. In our tests such counts followed large changes of a gradient, but not always those of about 10%. In a few test crystals an s electron was worth about +3.6 mm/s of shift, and a p electron −0.4.", "The remaining notes are on the crystal's structure and ground state.", "Another structure of this formula, one built by analogy in space group Cmcm, lies 43 meV per atom below the crystal.", "Another structure of this formula, a measured one (COD 9011118) in space group Pmmn, lies 41 meV per atom below the crystal."]}, "run_times": {"this_property": ["r²SCAN single point with electric field gradients, 2 runs (4 atoms): 16 s (5,184 k-points) and 34 s (12,960 k-points) on 16 vCPUs (AMD EPYC).", "r²SCAN single point (4 atoms, 3,000 k-points): 48 s on 4 vCPUs (AMD EPYC).", "Together these used 17 vCPU-minutes."]}}